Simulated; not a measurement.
{"formula": "BaYNi2P2", "space_group": "P-3m1", "property": "relaxed structure and formation energy", "method": {"name": "r²SCAN", "program": "dft", "known_error": "On compounds other than oxides and halides in our tests, it missed measured formation enthalpies by 0.06 eV per atom and volumes by 1.6% on average. Its competing phases and elements may have used any of our builds. Put on one zero, their energies agreed within 0.13 meV per atom in nine of ten, but about one magnetic run in fifty ended in another state."}, "notes": ["The hull is built from a list of measured and predicted phases of these elements, in the same method. Most of those were relaxed by a learned potential and then loosely by DFT, which in a few left the potential's cell as it was.", "In our tests the cohesive energies of 22 transition metals missed by 0.4 eV per atom on average, and a compound carries its elements' errors in proportion.", "The states at the Fermi level are averaged over about 0.1 eV.", "Our list of phases has no other structure of this formula, so none was compared."], "values": {"formation_energy_eV_per_atom": -1.112, "energy_above_hull_meV_per_atom": 63, "cohesive_energy_eV_per_atom": 4.82, "band_gap_eV": 0.0, "states_at_fermi_level_per_eV_per_atom": 0.32, "unenhanced_sommerfeld_coefficient_mJ_per_K2_per_mol_of_atoms": 0.75, "density_g_per_cm3": 5.82, "volume_Å3_per_atom": 19.28, "magnetic_order": "none", "dimensions_of_bonding": 3, "is_polar": false, "nearest_neighbours_Å": {"Ni–P": 2.27, "Y–P": 2.95, "Ba–Ni": 3.31}, "neighbours": {"Ba": "6 Ni at 3.31 Å, 6 P at 3.33 Å and 6 Ba at 3.93 Å", "Y": "6 P at 2.95 Å and 6 Ni at 2.97 Å [YP₆ octahedron, angles 83 to 97°]", "Ni": "3 P at 2.27 Å, 3 Y at 2.97 Å and 3 Ba at 3.31 Å [NiP₃ trigonal plane]", "P": "3 Ni at 2.27 Å, 3 Y at 2.95 Å and 3 Ba at 3.33 Å [PNi₃Y₃Ba₃ tricapped trigonal prism]"}, "shortest_distances_of_other_pairs_Å": {"Y–Y": 3.93, "Ni–Ni": 3.93}, "lowest_mixture_of_other_formulas": [{"formula": "BaNiP", "space_group": "Cmce", "share_of_atoms": 0.5, "formation_energy_eV_per_atom": -1.016, "structure_is_by_analogy": true}, {"formula": "YNiP", "space_group": "P6_3/mmc", "share_of_atoms": 0.5, "formation_energy_eV_per_atom": -1.334, "structure_is_from": "the Materials Project"}], "energy_above_that_mixture_meV_per_atom": 63}, "structure": {"cell": {"a": 3.926, "c": 8.663}, "sites": [["Ba", "1a", 0, 0, 0], ["Y", "1b", 0, 0, 0.5], ["Ni", "2d", "1/3", "2/3", 0.2786], ["P", "2d", "1/3", "2/3", 0.7181]], "relaxed_in": "r²SCAN", "before_relaxation": {"source": "a guess, made by putting other elements into a known structure and scaling its cell", "space_group": "P-3m1", "cell": {"a": 3.992, "c": 8.552}, "sites": [["Ba", "1a", 0, 0, 0], ["Y", "1b", 0, 0, 0.5], ["Ni", "2d", "1/3", "2/3", 0.2593], ["P", "2d", "1/3", "2/3", 0.7424]]}}, "notes_on_the_results": {"notes": ["DFT reaches this structure both by itself and after a learned potential has taken the relaxation's first steps. No distortion of lower symmetry was looked for, except any that an order of spins or orbitals brings, so the crystal may be unstable against one.", "Through its 6 P, Ba shares faces with 2 Y, edges with 6 Ba and 6 Ni, and corners with 12 Y and 6 Ni. Through its 6 P, Y shares faces with 2 Ba, edges with 6 Y and 6 Ni, and corners with 12 Ba and 6 Ni. Through its 3 P, Ni shares edges with 3 Ba and 3 Y, and corners with 3 Ba, 3 Y and 6 Ni (Ni–P–Ni 120°).", "The formation energy is relative to bcc Ba, hcp Y (ferromagnetic in r²SCAN, unlike the real metal; the moments lower that metal by about 40 meV per Y atom), ferromagnetic fcc Ni and black P (measured enthalpies usually start from red P or else from white P, which lies higher).", "No lower state came from starting with parallel spins."]}, "run_times": {"relaxation_and_ground_state": ["The learned potential PET-OMat, first guess at the structure, which DFT may not use (6 atoms): 11 s on 4 vCPUs (AMD EPYC).", "r²SCAN single point, 6 runs (6 atoms): from 7 s (300 k-points, light settings) to 13 s (882 k-points) on 4 vCPUs (AMD EPYC), summing to 65 s.", "r²SCAN relaxation, 2 runs (6 atoms): 11 s (196 k-points, 5 steps) and 14 s (450 k-points, 4 steps) on 4 vCPUs (AMD EPYC).", "r²SCAN single point with band energies (6 atoms, 450 k-points, bands at 202 k-points): 20 s on 4 vCPUs (AMD EPYC).", "Together these used 8.1 vCPU-minutes."]}}